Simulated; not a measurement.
{"formula": "Ba3P2Se8", "space_group": "P-3m1", "property": "dielectric response", "method": {"name": "r²SCAN perturbation theory for the field, and r²SCAN+rVV10 finite displacements for the vibrations, at 0 K", "program": "dft", "known_error": "In our tests against measurements, in r²SCAN, electronic permittivities of main-group and closed-shell compounds were typically 4% too high (65 crystals)."}, "notes": ["In our tests on crystals that have gaps under 1.5 eV and no Pb or Bi, the electronic permittivity was up to 40% off.", "The indices and the reflectance, at normal incidence, hold well below the gap and above the vibrations, and the polarisability is by Clausius and Mossotti's relation. A single permittivity is a mean over directions, and the single index and the reflectance follow from the mean electronic permittivity. The principal indices are listed lowest first, and the birefringence is their spread.", "Tensors have x along a and y in the plane of a and b, and a Born tensor is that of the atom at its site's listed position, with a row for each direction of the field. An element's sites are numbered in the structure's order.", "The listed frequencies are harmonic, at Γ and transverse, with each degenerate set given once, and a negative one is imaginary. Stability away from Γ wasn't calculated."], "caution": "Some of these results are doubtful; see the notes after them.", "values": {"static_permittivity": null, "electronic_permittivity": 5.9, "ionic_permittivity": null, "refractive_index": 2.43, "principal_refractive_indices": [2.409, 2.438, 2.438], "birefringence": 0.029, "reflectance_below_the_gap": 0.174, "electronic_polarisability_Å3_per_formula_unit": 55.7, "static_permittivity_tensor": null, "electronic_permittivity_tensor": [[5.94, 0, 0], [0, 5.94, 0], [0, 0, 5.8]], "born_charges_e": [{"site": "Ba1", "mean": 2.93, "tensor": [[3.01, 0, 0], [0, 3.01, 0], [0, 0, 2.77]]}, {"site": "Ba2", "mean": 2.9, "tensor": [[2.63, 0, 0], [0, 2.63, 0], [0, 0, 3.43]]}, {"site": "P", "mean": 2.45, "tensor": [[2.15, 0, 0], [0, 2.15, 0], [0, 0, 3.04]]}, {"site": "Se1", "mean": -1.74, "tensor": [[-0.98, 0, 0], [0, -0.98, 0], [0, 0, -3.24]]}, {"site": "Se2", "mean": -1.69, "tensor": [[-2.02, 0.44, -0.31], [0.44, -1.51, 0.18], [-0.17, 0.1, -1.54]]}], "infrared_active_frequencies_cm-1": [-37, 46, 79, 87, 104, 104, 149, 175, 253, 444, 475], "permittivity_that_each_adds": null, "other_optical_frequencies_cm-1": [23, 40, 47, 57, 71, 72, 104, 108, 146, 180, 253, 431, 475], "highest_polar_longitudinal_frequency_cm-1": 496}, "structure": {"cell": {"a": 6.94, "c": 9.024}, "sites": [["Ba", "1a", 0, 0, 0], ["Ba", "2d", "1/3", "2/3", 0.3751], ["P", "2d", "1/3", "2/3", 0.7847], ["Se", "2d", "1/3", "2/3", 0.0243], ["Se", "6i", 0.1648, 0.8352, 0.6893]], "relaxed_in": "r²SCAN+rVV10", "starting_structure": "a guess, made by putting other elements into another crystal's structure, and relaxing or resizing it with learned potentials"}, "ground_state": {"method": "r²SCAN+rVV10", "program": "dft", "energy_above_hull_meV_per_atom": 29, "magnetic_order": "none"}, "notes_on_the_results": {"notes": ["The least direct gap is only 0.95 eV in r²SCAN+rVV10, whose gaps are usually too narrow, so the electronic permittivity and the figures that grow with it may be too large. In our tests r²SCAN's ε∞ was 7% above measurement in GaAs, but 29% in Cu₂O, whose band edge has d states.", "The static permittivity is too unsure to count as a result. A vibration at Γ is imaginary, at 37i cm⁻¹, so in r²SCAN+rVV10 the crystal would distort, unless zero-point motion or heat holds it. The ions' response holds only at a minimum. Moving the atoms along the vibration at 37i cm⁻¹ would lower the space group to Cm or C2, or further, depending on how its components are combined. From the electrons and the real vibrations alone, the static permittivity would be 10.1 in the plane of a and b and 11.0 along c, with a mean of 10.4. That leaves out a polar vibration that came out imaginary or at zero, so a real crystal's value may be far higher for a field along that vibration's dipole.", "The lowest optical vibration's kinetic energy is 66% Se and 34% Ba, and the highest one's 83% P and 17% Se.", "By site, the lowest vibration's kinetic energy is 54% Se1, 31% Ba1 and 11% Se2.", "The structure's symmetry forbids piezoelectricity.", "The remaining notes are on the crystal's structure and ground state.", "Another structure of this formula, one from the Materials Project in space group P2_1/c, lies 22 meV per atom below the crystal.", "At its size, the gap in r²SCAN+rVV10 is typically 20 to 40% too narrow, by our tests, and can be under half the real one."]}, "run_times": {"this_property": ["r²SCAN+rVV10 finite-difference Γ-point phonons with their ground state, 2 runs (13 atoms): 90 s (72 k-points) and 5.9 min (288 k-points) on 16 vCPUs (Intel Xeon).", "r²SCAN DFPT permittivity and Born charges with their ground state (13 atoms, 72 k-points, 486-point k-mesh for the density and further k-points of its own for the field's response): 88 s on 16 vCPUs (Intel Xeon).", "Together these used 2.4 vCPU-hours."]}}